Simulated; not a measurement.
{"formula": "AgZn7Ga4", "space_group": "P-3m1", "property": "plasma frequency and Fermi velocity", "method": {"name": "r²SCAN", "program": "The DFT code and BoltzTraP2 26.3.1", "known_error": "In our tests on 28 metals, its plasma frequencies missed the measured ones by 13% in the median and were mostly too high, most of all in the magnets Fe and FeSn, at 1.7 and 2.6 times the measured."}, "notes": ["BoltzTraP2 interpolated the bands from 7530 irreducible k-points. The sums over the Fermi surface are at 300 K, without spin–orbit coupling. The plasma frequency is Drude's, unscreened. All electrons are taken to have one mean free path λ, which isn't calculated. Correlations that make electrons heavier are left out."], "structure": {"cell": {"a": 2.946, "c": 25.066}, "sites": [["Ag", "1a", 0, 0, 0], ["Zn", "1b", 0, 0, 0.5], ["Zn", "2c", 0, 0, 0.2545], ["Zn", "2d", "1/3", "2/3", 0.0853], ["Zn", "2d", "1/3", "2/3", 0.3343], ["Ga", "2d", "1/3", "2/3", 0.5825], ["Ga", "2d", "1/3", "2/3", 0.83]], "relaxed_in": "r²SCAN", "starting_structure": "a calculated one from the Alexandria database"}, "values": {"plasma_frequency_eV": 8.33, "rms_fermi_velocity_1e5_m_per_s": 12.2, "resistivity_times_mean_free_path_1e-16_ohm_m2": 9.2, "lowest_plasma_frequency_eV": 6.27, "highest_plasma_frequency_eV": 9.19, "resistivity_times_mean_free_path_along_best_axis_1e-16_ohm_m2": 7.7, "resistivity_times_mean_free_path_along_worst_axis_1e-16_ohm_m2": 15.1}, "ground_state": {"method": "r²SCAN", "program": "dft", "energy_above_hull_meV_per_atom": 75, "magnetic_order": "none"}, "notes_on_the_results": {"notes": ["The plasma frequency is 9.19 eV in the ab plane and 6.27 along c, with a root mean square of 8.33. On their own k-mesh, these sums have 0.28 states per eV and atom at the Fermi level.", "The resistivity times λ is 7.70 × 10⁻¹⁶ Ω m² in the ab plane and 15.1 along c, with a harmonic mean of 9.20."]}, "run_times": {"this_property": ["r²SCAN single point with band energies, 23 runs (12 atoms, 338 k-points): from 9 s (bands at 60 k-points) to 51 s (bands at 704 k-points) on 16 vCPUs, summing to 8.3 min.", "BoltzTraP2, band interpolation and Boltzmann transport, 5 runs (12 atoms): from 18 s (10 bands, 122 irreducible k-points) to 53 s (10 bands, 2,114 irreducible k-points) on 4 vCPUs (AMD EPYC), summing to 2.1 min.", "BoltzTraP2, band interpolation and Boltzmann transport (12 atoms, 10 bands, 7,530 irreducible k-points): 5.4 min on 32 vCPUs (AMD EPYC).", "Together these used 5.2 vCPU-hours."]}}